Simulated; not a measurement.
{"fragment": "SiHF", "formula": "SiHF", "face": "NiSi₂(111)", "about": "Part of a network of reactions for the thermal atomic layer deposition of NiSi2 on itself. The slab was cut from the crystal at rev-vdW-DF2's lattice (a = 5.437 Å), and is 10.9 Å thick, with its lowest 50% of atoms held and Si outermost. In rev-vdW-DF2 it had the lowest surface energy of 18 endings of 9 low-index faces that aren't polar, each in its smallest cell, at chemical potentials midway between those of the film's equilibria with its two neighbouring solids. In rev-vdW-DF2's tests of this slab with Cl, CO and an adatom, a finer k-mesh than the energies' moved an energy of adsorption by up to 0.02 eV (2.5%), a wider cell (where the site was the same) by 0.009 eV (1.1%), and more held layers by 0.01 eV (1.2%), where the percentages are of those energies' mean size.", "method": "Plane-wave PAW DFT. rev-vdW-DF2 made the structures and vibrations, from starts that learned potentials proposed, and r²SCAN+rVV10, optB88-vdW and RPBE are single points on those structures. optB88-vdW is close kin to rev-vdW-DF2, so their agreement shows little, and RPBE has no dispersion, so it binds large fragments too weakly. A star marks what is adsorbed. Each fragment is alone in its cell on a clean face, where a film that grows is crowded and rough. Energies are electronic, with no zero-point energy unless they say so. The slab is Ni36Si72, with its lowest 54 atoms held, in a cell of 1.15 nm² by 27.5 Å, with a dipole correction. Its k-mesh is 2×2 shifted for structures and 3×3 shifted for energies, which are extrapolated from a Gaussian smearing of 0.2 eV. Each energy had a search for lower electronic states. rev-vdW-DF2's also tested for a magnet, and the other methods have spin only where it found one. Free molecules and solids were relaxed in rev-vdW-DF2 too, in cells and meshes of their own, and each method has one cutoff for them and the slab. Atoms count as bonded within 1.22 times the sum of their covalent radii plus 0.1 Å, and hollows of different stacking aren't told apart. Wavenumbers are with the slab held still, so by the reduced mass the stretch of a bond to one of its atoms is too low, by up to about half where that atom is much the lighter.", "search": "The learned potential PET-MAD relaxed 40 starts, which were made by docking it at random sites. It then tried 16 changes to the lowest. Another learned potential relaxed 96 more starts. DFT relaxed 2 of the proposed structures.", "known_errors": ["Against 9 binding energies of H, O and small molecules on Ru, Rh and Ir, derived from measurements, the mean absolute error was 0.33 eV (29% of the mean size) in rev-vdW-DF2, 0.49 (43%) in r²SCAN+rVV10, 0.33 (29%) in optB88-vdW and 0.29 (25%) in RPBE. In rev-vdW-DF2, all of them were too strong. RPBE's error is mostly that of NH₃ and two alkanes, which it binds too weakly or not at all. In rev-vdW-DF2, 7 differences between them of over 0.2 eV (0.61 on average) were 25% off, and 100% had the right sign. So rev-vdW-DF2 missed our pass mark (0.2 eV and 25%, with differences under 50% off and 85% right in sign). Trends between faces are barely tested. No measured case had a halogen, a precursor or a large ligand, or was on Mo or a compound.", "A random 75 early fragments were searched again, about three times as hard and from another seed. In rev-vdW-DF2 that found a state over 0.1 eV lower (3% of a mean formation energy) in 6 of them, by at most 0.8 eV. The larger ones among them had had about 50 to 65 starts on PET-MAD, where later ones have 112."], "first_starts_that_became_something_else_on_PET-MAD": {"SiH* + F*": 3}, "formation_energy_eV": {"reaction": "HF(g) + SiH4(g) → SiHF* + 2 H2(g)", "rev-vdW-DF2": -1.4, "r²SCAN+rVV10": -1.43, "optB88-vdW": -1.44, "RPBE": -0.98, "range": "0.46 eV, 35% of their mean size (0.04 eV without RPBE)", "signs": "agree"}, "in_rev-vdW-DF2": {"bonded": "Si to 1 Ni and 2 Si", "bonds_to_the_slab_Å": {"Si2–Si(s)": [2.42, 2.42], "Si2–Ni(s)": [2.84]}, "own_bonds_Å": {"F1–Si2": 1.63, "Si2–H3": 1.5}, "bader_charge_e": 0.04, "bader_charges_e": {"F1": -0.87, "Si2": 1.54, "H3": -0.63}, "work_function_eV": {"clean": 4.74, "with_it": 5.03}, "d_band_centre_of_the_bonded_atoms_when_clean_eV": -2.67, "largest_move_of_a_slab_atom_Å": 0.23, "wavenumbers_cm-1": "68 111 132 260 286 550 735 788 2100", "poses_and_their_eV_above_it_on_the_structures_mesh": [["Si to 1 Ni and 2 Si", 0.0], ["Si to 1 Ni and 2 Si", 0.04]], "structure_Å": "F1 0.00 0.00 2.85; Si2 0.00 1.17 1.72; H3 0.00 2.48 2.44; Ni(s) 0.00 2.20 -0.93; Si(s) 1.80 0.99 0.10; Si(s) -1.79 0.99 0.10"}, "run_times": ["a search for a fragment's poses with the learned potential PET-MAD (111 atoms): 263 s on 16 vCPUs (Intel Xeon).", "relaxations with a learned potential, and not DFT (111 atoms): 11 s on one shared H100.", "rev-vdW-DF2 relaxation of a slab, 3 runs (108 to 111 atoms): 33 to 156 s each on 16 vCPUs (AMD EPYC, Intel Xeon).", "rev-vdW-DF2 single point on a slab, with a search for lower electronic states, 3 runs (108 to 111 atoms): 26 to 305 s each on 16 vCPUs (AMD EPYC).", "r²SCAN+rVV10 single point on a slab, with a search for lower electronic states, 2 runs (108 to 111 atoms): 128 to 159 s each on 16 vCPUs (AMD EPYC).", "optB88-vdW single point on a slab, with a search for lower electronic states, 2 runs (108 to 111 atoms): 47 to 50 s each on 16 vCPUs (AMD EPYC).", "RPBE single point on a slab, with a search for lower electronic states, 2 runs (108 to 111 atoms): 45 to 65 s each on 16 vCPUs (AMD EPYC, Intel Xeon).", "rev-vdW-DF2 force constants of an adsorbate by finite differences in the DFT code (111 atoms): 244 s on 16 vCPUs (AMD EPYC)."]}